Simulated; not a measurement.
{"formula": "Zr12AuAl3", "space_group": "P4/mmm", "property": "relaxed structure and formation energy", "method": {"name": "r²SCAN", "program": "dft", "known_error": "On alloys and other crystals with few anions or none in our tests, it missed measured formation enthalpies by 0.05 eV per atom and volumes by 1.5% on average. Its competing phases and elements may have used any of our builds. Put on one zero, their energies agreed within 0.13 meV per atom in nine of ten, but about one magnetic run in fifty ended in another state."}, "notes": ["A learned potential took the relaxation's first steps, and DFT finished it. No distortion of lower symmetry was looked for, except any that an order of spins or orbitals brings, so the crystal may be unstable against one.", "The values with spin–orbit coupling rest on a further run, with no atom moved. All the others leave it out.", "The hull is built from a list of measured and predicted phases of these elements, in the same method. Most of those were relaxed by a learned potential and then loosely by DFT, which in a few left the potential's cell as it was.", "In our tests the cohesive energies of 22 transition metals missed by 0.4 eV per atom on average, and a compound carries its elements' errors in proportion.", "The states at the Fermi level are averaged over about 0.1 eV.", "A label such as Zr1 counts that element's sites, in the structure's order.", "The formation energy is relative to ω-Zr (lower in r²SCAN than its usual form), fcc Au and fcc Al.", "Our list of phases has no other structure of this formula, so none was compared."], "values": {"formation_energy_eV_per_atom": -0.304, "energy_above_hull_meV_per_atom": 22, "cohesive_energy_eV_per_atom": 5.46, "band_gap_eV": 0.0, "states_at_fermi_level_per_eV_per_atom": 0.83, "unenhanced_sommerfeld_coefficient_mJ_per_K2_per_mol_of_atoms": 1.96, "density_g_per_cm3": 6.81, "volume_Å3_per_atom": 20.92, "magnetic_order": "none", "formation_energy_with_spin_orbit_eV_per_atom": -0.31, "band_gap_with_spin_orbit_eV": 0.0, "states_at_fermi_level_with_spin_orbit_per_eV_per_atom": 0.85, "dimensions_of_bonding": 3, "is_polar": false, "nearest_neighbours_Å": {"Zr–Al": 3.06, "Zr–Zr": 3.07, "Zr–Au": 3.09}, "neighbours": {"Zr1": "4 Au at 3.09 Å and 8 Zr at 3.12 Å [cuboctahedron]", "Zr2, Zr3 and Zr5": "4 Al at 3.09 to 3.12 Å and 8 Zr at 3.07 to 3.11 Å [cuboctahedron]", "Zr4": "2 Al at 3.06 Å, 8 Zr (2 at 3.07, 4 at 3.09 and 2 at 3.12 Å) and 2 Au at 3.12 Å [cuboctahedron]", "Au": "12 Zr (4 at 3.09 and 8 at 3.12 Å) [cuboctahedron]", "Al1 and Al2": "12 Zr at 3.06 to 3.12 Å [cuboctahedron]"}, "lowest_mixture_of_other_formulas": [{"formula": "Zr3Al", "space_group": "Pm-3m", "share_of_atoms": 0.75, "formation_energy_eV_per_atom": -0.309, "structure_is_from": "the Materials Project"}, {"formula": "Zr3Au", "space_group": "Pm-3n", "share_of_atoms": 0.25, "formation_energy_eV_per_atom": -0.375, "structure_is_from": "the Materials Project"}], "energy_above_that_mixture_meV_per_atom": 22}, "structure": {"cell": {"a": 4.365, "c": 17.575}, "sites": [["Zr", "1a", 0, 0, 0], ["Zr", "1b", 0, 0, 0.5], ["Zr", "2g", 0, 0, 0.2498], ["Zr", "4i", 0, 0.5, 0.1267], ["Zr", "4i", 0, 0.5, 0.3757], ["Au", "1c", 0.5, 0.5, 0], ["Al", "1d", 0.5, 0.5, 0.5], ["Al", "2h", 0.5, 0.5, 0.2491]], "relaxed_in": "r²SCAN", "before_relaxation": {"source": "a guess, made by putting other elements into a known structure and scaling its cell", "space_group": "P4/mmm", "cell": {"a": 4.366, "c": 17.477}, "sites": [["Zr", "1a", 0, 0, 0], ["Zr", "1b", 0, 0, 0.5], ["Zr", "2g", 0, 0, 0.2509], ["Zr", "4i", 0, 0.5, 0.128], ["Zr", "4i", 0, 0.5, 0.3759], ["Au", "1c", 0.5, 0.5, 0], ["Al", "1d", 0.5, 0.5, 0.5], ["Al", "2h", 0.5, 0.5, 0.2501]]}}, "notes_on_the_results": {"notes": ["No lower state came from starting with parallel or opposed spins."]}, "run_times": {"relaxation_and_ground_state": ["The learned potential PET-MAD, first guess at the structure, which DFT may not use (16 atoms): 17 s on 4 vCPUs (Intel Xeon).", "r²SCAN single point, 16 runs (16 atoms): from 13 s (98 k-points, light settings) to 54 s (98 k-points, spin-polarised, light settings) on 4 vCPUs (AMD EPYC), summing to 7.8 min.", "r²SCAN single point, 5 runs: from 15 s to 24 s (both of those: 16 atoms, 98 k-points, spin-polarised, light settings) on 16 vCPUs (AMD EPYC), summing to 1.8 min.", "r²SCAN relaxation (16 atoms, 144 k-points, 5 steps): 12 s on 16 vCPUs (AMD EPYC).", "r²SCAN single point with band energies (16 atoms, 243 k-points, bands at 100 k-points): 17 s on 16 vCPUs (AMD EPYC).", "r²SCAN single point with density of states (16 atoms, 50 k-points, 400-point k-mesh for the density of states): 15 s on 16 vCPUs (AMD EPYC).", "r²SCAN+SOC single point with density of states (16 atoms, 50 k-points, 400-point k-mesh for the density of states): 37 s on 16 vCPUs (AMD EPYC).", "Together these used 82 vCPU-minutes."]}}